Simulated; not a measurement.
{"formula": "Li3Al2", "space_group": "R-3m", "property": "surface energy and work function", "of": {"face": "(1 0 -1 1)", "termination": "Li, with Al at 0.77 Å beneath it as cut"}, "method": {"name": "r²SCAN on a slab", "program": "dft", "known_error": "In our r²SCAN tests, work functions were 0.2 eV too low on average and up to 0.7 (37 faces of 16 crystals), and five elements' mean surface energies within 21% of measurement; compounds' are untested."}, "notes": ["The surface stress is rough: in our test on one face of a metal, it went from 0.8 to 1.9 N/m with the mesh and the thickness.", "The cut breaks 36.8 Li–Al (2.74 to 3.22 Å), 23.0 Li–Li (2.74 to 3.24 Å) and 4.6 Al–Al (2.70 Å) bonds per nm², for the two new faces together.", "The slab is bare and stoichiometric. A learned potential (PET-OMat) chose its cut and starting positions, from which r²SCAN relaxed it. A reconstruction may have been missed, and no other thickness was tried."], "values": {"surface_energy_J_per_m2": 0.89, "work_function_eV": 3.16, "tensile_surface_stress_averaged_over_directions_N_per_m": 1.1, "outer_atoms_move_out_from_slab_middle_A": {"Li": 0.47}}, "structure": {"cell": {"a": 4.45, "c": 14.153}, "sites": [["Li", "3a", 0, 0, 0], ["Li", "6c", 0, 0, 0.4032], ["Al", "6c", 0, 0, 0.1961]], "relaxed_in": "r²SCAN", "starting_structure": "a calculated one from the Materials Project", "slab": {"atoms": 20, "thickness_A": 14.9, "surface_cell": {"a": 4.45, "b": 5.37, "gamma": 114.5}}}, "ground_state": {"method": "r²SCAN", "program": "dft", "energy_above_hull_meV_per_atom": 0, "magnetic_order": "none"}, "run_times": {"this_property": ["The learned potential PET-OMat, first guess at the structure, which DFT may not use (5 atoms): 8 s on 4 vCPUs (AMD EPYC).", "The learned potential PET-OMat, screening and relaxations of candidate slabs, 3 runs (at most 112 atoms): from 58 s (1 face) to 2.8 min (15 faces) on 16 vCPUs (AMD EPYC), summing to 4.8 min.", "r²SCAN relaxation in a fixed cell, 5 runs (cell with vacuum): from 9 s (15 atoms, 81 k-points, 4 steps) to 40 s (50 atoms, 35 k-points, 4 steps) on 16 vCPUs (AMD EPYC), summing to 1.7 min.", "r²SCAN single point, 4 runs: from 18 s (15 atoms, 169 k-points, cell with vacuum) to 45 s (5 atoms, 3,042 k-points) on 4 vCPUs (AMD EPYC), summing to 2.1 min.", "r²SCAN single point, 6 runs: from 14 s (20 atoms, 169 k-points, cell with vacuum) to 75 s (50 atoms, 77 k-points, cell with vacuum) on 16 vCPUs (AMD EPYC), summing to 2.7 min.", "Together these used 2.6 vCPU-hours.", "These runs were for 5 cuts of its faces together."]}}